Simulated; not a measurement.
{"material": "amorphous SiO₂/largely crystalline HfO₂ with an oxide layer of 50% La and 50% Lu, at 3.6×10¹⁴ cations/cm²", "family": "thinner and thicker dipole layers between amorphous silica and largely crystalline hafnia", "design": {"dopant": "Lu", "codopant": "La", "share": 50, "cations": 4}, "added_cations_1e14_per_cm2": {"La": 1.81, "Lu": 1.81}, "method": "Learned potentials made this structure. NEP89 quenched the two films, and PET-MAD relaxed them, and then, with every mass set to 25 u, melted the middle of the stack at 5000 K, held it at 3200 K for 4.5 ps, cooled it to 1400 K in 9 ps and then to 100 K, and relaxed it. r²SCAN at 500 eV (PAW, Γ point, dipole correction) then relaxed it for up to 12 steps, towards 0.12 eV/Å. Atoms tagged 0 stayed where the potentials put them, and those tagged 2 moved as one body. The undoped stacks' and crystalline oxides' values were calculated beforehand in the DFT code, with the same PAW files. A threshold shift is the vacuum step of a blank, which is the same stack with a layer of HfO₂, less this stack's. The blank's layer has as many cations as this one. What HSE06 adds to the blank is taken from a blank with eight. No cell was tested for whether bonds still join the silica to the hafnia.", "check_against_measurements": "At this dose the method failed its check. With La, Al and Y, mean shifts from the blank were 0.165 V off, where predicting no shift gives 0.166, though the three came out in the measured order. From the stack with no layer, which wasn't the check's zero, they were 0.05 V off. The measured values were interpolated or scaled from other doses, and the other elements and quantities are unchecked at this one. Measured with La alone, in other stacks: −55 mV for each 10¹⁴/cm² (Suarez-Segovia et al., IEEE Electron Device Letters), and −0.35 V from a cap of unknown dose (Sato et al., VLSI Symposium 2008). No measured shift was compared for Lu.", "limits": "There is no silicon channel, gate metal or fixed charge, and the layer was put at the interface by hand. The potentials have no explicit long-range electrostatics. PET-MAD's energies favour large dipoles more than r²SCAN's do, so it probably exaggerates differences between layers. The slab's free faces can set its gap. The melt's height is fixed by an assumed volume for each oxide, which the added thickness mostly repeats.", "note": "This is one small glass. Its step scatters from glass to glass by 0.6 to 1.2 V, depending on the layer, so only the mean of many is a prediction. A state's shares are as the DFT code divides it among the atoms, and another division would give other shares.", "zero_of_the_shifts": "The blank only adds HfO₂ to HfO₂, which should shift nothing, yet its vacuum step lies 0.21 ± 0.05 V from that of the stack with no layer, for an unknown cause. So the zero of these shifts is unsure by about that much, and those from the blank were mostly more negative than the measured ones.", "threshold_shift_of_all_cells_V": {"mean": -0.319, "standard_error": 0.07, "cells": 128, "mean_from_the_stack_with_no_layer": -0.106}, "r2SCAN": {"vacuum_step_hafnia_less_silica_eV": -1.619, "slab_gap_eV": 4.402, "highest_filled_state_shares": {"O": 0.91, "Si": 0.02, "Hf": 0.02, "Lu": 0.04, "La": 0.0}, "lowest_empty_state_shares": {"O": 0.4, "Si": 0.0, "Hf": 0.6, "Lu": 0.0, "La": 0.0}, "threshold_shift_V": -0.219, "largest_force_left_eV_per_angstrom": 0.073, "dopants": {"La": {"effective_coordination_number": 3.98, "oxygen_bond_angstrom": 2.296, "share_of_its_oxygens_on_Si": 0.44, "share_of_its_oxygens_on_Hf": 0.56}, "Lu": {"effective_coordination_number": 4.46, "oxygen_bond_angstrom": 2.14, "share_of_its_oxygens_on_Si": 0.5, "share_of_its_oxygens_on_Hf": 0.7}}, "Si_O_Si_bridges": 42, "oxygens_on_one_Si": 12, "O_O_bonds": 0}, "structure_from_the_learned_potentials": {"cell_angstrom": [10.5, 10.5, 28.0], "elements": "O Si Si O O Si Si O O Si O O O O O O Si Si O O O O O Si O O O O O Si O O Si Si Si O O O O O Si O Si O O Si O Si O O O O O O Si Si Si O Si O Si O O O O O Si Si Si O O O O O O O Hf O O Hf Hf O Hf O Hf O O Hf O O O Hf O O Hf O Hf O O Hf O O O O Hf O O O Hf Hf O O O Hf O Hf O Hf O O O Hf O Hf O Hf O O O Hf O O Hf O O Hf O Hf O O O Hf O O Lu O O O La La Lu O O O", "tags": "0111011010010010000011001111000001011000110100110100011000110100110110001221211212112121121222211112112222122112222121112112211212111221221121221111111111", "positions_angstrom": [[3.617, 1.126, 7.472], [8.257, 8.159, 12.437], [8.013, 0.661, 11.973], [8.236, 1.011, 10.4], [2.63, 7.328, 5.645], [6.188, 5.949, 12.239], [1.481, 1.762, 10.911], [6.095, 4.151, 5.882], [8.724, 7.605, 10.982], [1.507, 3.139, 6.268], [9.418, 0.23, 6.099], [2.107, 8.374, 10.06], [2.141, 4.634, 6.029], [0.182, 6.115, 6.091], [6.076, 2.94, 10.282], [10.441, 2.784, 5.935], [6.279, 2.517, 6.072], [1.749, 6.162, 6.421], [7.219, 9.412, 6.95], [8.988, 1.961, 8.022], [4.714, 6.185, 12.869], [7.549, 9.627, 12.182], [2.459, 2.173, 5.371], [8.832, 9.543, 7.051], [6.665, 4.391, 12.479], [4.651, 8.264, 11.3], [7.223, 6.987, 12.952], [2.437, 7.59, 12.559], [9.32, 8.074, 6.655], [2.61, 7.685, 8.74], [4.846, 8.746, 6.412], [6.202, 2.205, 7.671], [6.778, 5.261, 6.872], [1.279, 4.337, 15.285], [9.443, 6.507, 7.027], [0.267, 1.138, 10.016], [6.94, 1.803, 12.486], [1.699, 2.822, 7.863], [9.465, 6.393, 8.658], [7.808, 2.2, 5.62], [1.344, 7.814, 11.363], [6.07, 6.226, 10.635], [3.26, 8.761, 6.188], [0.548, 6.469, 10.915], [5.09, 1.649, 5.356], [9.194, 1.832, 6.397], [2.805, 1.683, 9.976], [4.067, 7.708, 12.762], [9.324, 9.931, 8.55], [8.934, 4.96, 10.802], [3.969, 6.852, 9.054], [2.619, 8.9, 7.666], [6.53, 4.688, 8.372], [0.349, 8.99, 11.705], [5.996, 3.0, 11.885], [3.077, 2.262, 8.499], [6.088, 8.315, 7.318], [6.265, 6.781, 6.828], [9.519, 6.345, 10.288], [9.356, 1.046, 12.811], [3.602, 1.123, 5.841], [4.51, 2.894, 12.458], [8.343, 5.433, 6.528], [1.749, 6.509, 8.028], [0.028, 4.235, 14.319], [3.421, 0.568, 17.426], [5.746, 3.326, 8.749], [9.36, 0.903, 9.235], [5.172, 7.428, 10.006], [5.972, 8.356, 8.951], [3.092, 10.142, 5.338], [4.138, 3.494, 8.599], [9.422, 9.663, 17.819], [0.041, 7.867, 20.638], [0.09, 9.618, 22.593], [0.648, 9.71, 15.317], [1.456, 9.616, 21.118], [1.084, 7.8, 17.05], [3.888, 2.611, 18.86], [6.704, 2.609, 21.137], [10.223, 7.732, 18.489], [5.293, 0.864, 20.648], [4.976, 4.37, 18.528], [4.529, 8.572, 14.002], [9.296, 4.36, 22.229], [8.828, 4.524, 16.904], [8.148, 9.614, 22.658], [5.149, 0.997, 18.541], [9.266, 8.428, 13.705], [7.816, 4.359, 20.85], [6.42, 2.636, 18.919], [6.704, 6.11, 21.136], [2.891, 9.614, 22.653], [8.15, 6.114, 22.658], [1.455, 2.615, 21.116], [7.653, 10.082, 15.299], [5.198, 7.836, 18.464], [6.444, 6.14, 19.024], [1.089, 3.173, 11.523], [6.708, 9.611, 21.132], [3.967, 6.212, 18.728], [5.988, 9.642, 18.986], [5.334, 2.61, 22.609], [5.289, 4.359, 20.65], [1.454, 6.116, 21.118], [2.57, 7.867, 20.834], [3.402, 4.362, 17.211], [7.819, 7.861, 20.845], [9.294, 7.862, 22.228], [10.136, 4.29, 18.459], [6.306, 7.67, 16.833], [5.29, 7.855, 20.65], [8.149, 2.609, 22.662], [9.296, 0.863, 22.227], [5.335, 6.108, 22.609], [3.231, 1.962, 13.591], [0.039, 4.365, 20.637], [1.966, 9.675, 17.001], [0.892, 3.992, 16.877], [0.973, 1.058, 17.017], [0.092, 2.616, 22.594], [7.59, 6.06, 17.347], [3.586, 8.297, 17.192], [4.037, 4.364, 22.231], [5.334, 9.612, 22.6], [2.522, 6.303, 17.28], [9.081, 6.085, 18.874], [2.573, 0.864, 20.832], [9.137, 2.419, 18.37], [4.038, 7.863, 22.231], [1.246, 9.624, 18.945], [2.056, 5.737, 15.388], [10.304, 0.842, 18.584], [2.569, 4.368, 20.834], [0.09, 6.114, 22.595], [2.451, 2.536, 17.426], [0.044, 0.869, 20.636], [4.039, 0.862, 22.229], [9.028, 7.359, 16.7], [1.16, 2.649, 19.024], [7.821, 0.862, 20.842], [9.202, 9.037, 15.693], [2.892, 2.615, 22.645], [2.892, 6.117, 22.65], [5.56, 9.715, 15.441], [1.937, 0.931, 12.331], [5.978, 1.002, 16.774], [1.151, 6.021, 18.845], [7.547, 2.604, 16.611], [9.552, 3.634, 12.415], [0.404, 10.182, 13.263], [4.207, 0.735, 14.567], [2.301, 2.996, 15.068], [6.22, 4.529, 16.923]]}, "structure_after_r2SCAN": {"cell_angstrom": [10.5, 10.5, 28.0], "elements": "O Si Si O O Si Si O O Si O O O O O O Si Si O O O O O Si O O O O O Si O O Si Si Si O O O O O Si O Si O O Si O Si O O O O O O Si Si Si O Si O Si O O O O O Si Si Si O O O O O O O Hf O O Hf Hf O Hf O Hf O O Hf O O O Hf O O Hf O Hf O O Hf O O O O Hf O O O Hf Hf O O O Hf O Hf O Hf O O O Hf O Hf O Hf O O O Hf O O Hf O O Hf O Hf O O O Hf O O Lu O O O La La Lu O O O", "tags": "0111011010010010000011001111000001011000110100110100011000110100110110001221211212112121121222211112112222122112222121112112211212111221221121221111111111", "positions_angstrom": [[3.617, 1.126, 7.472], [8.047, 8.093, 12.355], [7.768, 0.559, 11.872], [8.077, 0.99, 10.323], [2.63, 7.328, 5.645], [6.063, 5.855, 12.228], [1.461, 1.662, 10.937], [6.095, 4.151, 5.882], [8.581, 7.487, 10.952], [1.507, 3.139, 6.268], [9.418, 0.23, 6.099], [1.968, 8.284, 10.043], [2.141, 4.634, 6.029], [0.182, 6.115, 6.091], [5.959, 2.916, 10.293], [10.441, 2.784, 5.935], [6.279, 2.517, 6.072], [1.749, 6.162, 6.421], [7.219, 9.412, 6.95], [8.988, 1.961, 8.022], [4.604, 6.124, 12.873], [7.309, 9.517, 11.961], [2.459, 2.173, 5.371], [8.832, 9.543, 7.051], [6.496, 4.287, 12.484], [4.571, 8.211, 11.282], [7.078, 6.905, 12.937], [2.326, 7.336, 12.454], [9.32, 8.074, 6.655], [2.61, 7.685, 8.74], [4.846, 8.746, 6.412], [6.202, 2.205, 7.671], [6.778, 5.261, 6.872], [0.517, 4.467, 15.168], [9.443, 6.507, 7.027], [0.115, 1.274, 10.101], [6.681, 1.66, 12.418], [1.699, 2.822, 7.863], [9.465, 6.393, 8.658], [7.808, 2.2, 5.62], [1.216, 7.639, 11.319], [5.99, 6.165, 10.63], [3.26, 8.761, 6.188], [0.409, 6.292, 10.898], [5.09, 1.649, 5.356], [9.194, 1.832, 6.397], [2.737, 1.636, 9.948], [3.913, 7.618, 12.689], [9.324, 9.931, 8.55], [8.752, 4.843, 10.648], [3.969, 6.852, 9.054], [2.619, 8.9, 7.666], [6.53, 4.688, 8.372], [0.208, 8.778, 11.726], [5.775, 2.915, 11.892], [3.077, 2.262, 8.499], [6.088, 8.315, 7.318], [6.265, 6.781, 6.828], [9.392, 6.247, 10.262], [9.118, 0.914, 12.706], [3.602, 1.123, 5.841], [4.297, 2.841, 12.495], [8.343, 5.433, 6.528], [1.749, 6.509, 8.028], [-0.658, 4.33, 14.108], [2.546, 0.787, 17.364], [5.746, 3.326, 8.749], [9.274, 0.901, 9.234], [5.163, 7.414, 9.999], [5.972, 8.356, 8.951], [3.092, 10.142, 5.338], [4.138, 3.494, 8.599], [8.543, 9.872, 17.7], [-0.998, 8.076, 20.569], [-0.949, 9.828, 22.524], [0.043, 9.917, 15.287], [0.417, 9.826, 21.049], [0.109, 8.019, 16.98], [2.958, 2.81, 18.78], [5.665, 2.819, 21.067], [9.239, 7.927, 18.409], [4.254, 1.074, 20.579], [4.008, 4.586, 18.458], [4.202, 8.573, 13.905], [8.257, 4.57, 22.159], [7.907, 4.768, 16.785], [7.109, 9.823, 22.589], [4.25, 1.199, 18.463], [8.954, 8.5, 13.651], [6.777, 4.569, 20.78], [5.454, 2.862, 18.857], [5.665, 6.32, 21.067], [1.852, 9.824, 22.583], [7.111, 6.323, 22.589], [0.416, 2.825, 21.046], [7.033, 10.174, 15.08], [4.232, 8.031, 18.41], [5.465, 6.353, 18.94], [1.249, 3.026, 11.787], [5.669, 9.821, 21.062], [2.985, 6.416, 18.679], [5.023, 9.833, 18.954], [4.295, 2.819, 22.539], [4.25, 4.569, 20.581], [0.415, 6.326, 21.048], [1.531, 8.076, 20.765], [2.433, 4.579, 17.177], [6.78, 8.071, 20.775], [8.255, 8.072, 22.159], [9.205, 4.497, 18.33], [5.369, 7.925, 16.785], [4.251, 8.065, 20.58], [7.11, 2.819, 22.592], [8.258, 1.073, 22.158], [4.296, 6.318, 22.54], [2.727, 2.183, 13.507], [-1.0, 4.574, 20.567], [1.105, 9.884, 17.019], [-0.034, 4.126, 16.716], [0.067, 1.256, 16.98], [-0.947, 2.825, 22.524], [6.639, 6.29, 17.253], [2.628, 8.456, 17.163], [2.998, 4.573, 22.161], [4.295, 9.822, 22.53], [1.565, 6.521, 17.212], [8.09, 6.289, 18.783], [1.534, 1.074, 20.763], [8.199, 2.634, 18.242], [2.999, 8.072, 22.161], [0.288, 9.84, 18.919], [1.187, 5.922, 15.31], [9.354, 1.052, 18.498], [1.53, 4.578, 20.765], [-0.949, 6.323, 22.525], [1.527, 2.725, 17.364], [-0.995, 1.079, 20.567], [3.0, 1.072, 22.159], [8.082, 7.582, 16.596], [0.194, 2.88, 18.948], [6.782, 1.072, 20.772], [8.581, 9.181, 15.564], [1.853, 2.824, 22.576], [1.853, 6.326, 22.58], [4.965, 9.836, 15.368], [1.807, 0.722, 12.268], [5.227, 1.083, 16.761], [0.15, 6.208, 18.746], [6.599, 2.853, 16.536], [9.419, 3.442, 12.152], [0.178, 10.085, 13.205], [3.51, 0.864, 14.555], [1.598, 3.165, 14.987], [5.261, 4.758, 16.85]]}, "run_times": ["melt and quench of 2 cells with the learned potential PET-MAD, 64 runs (154 atoms): 2,233 to 4,545 s each on 4 vCPUs (AMD EPYC, Intel Xeon).", "r²SCAN relaxation, 128 runs (154 atoms): 103 to 852 s each on 16 vCPUs (AMD EPYC, Intel Xeon).", "HSE06 single point, 4 runs (154 atoms): 422 to 694 s each on 16 vCPUs (AMD EPYC)."]}